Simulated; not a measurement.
{"formula": "CoSi", "space_group": "P2_13", "property": "optical response and colour of a metal", "method": {"name": "r²SCAN", "program": "dft", "known_error": "In our tests on 21 metals, its reflectance near 633 nm missed the measured one by 4 percentage points in the median, but by 19 to 28 in copper, TiN and AuAl₂, and in an earlier test by 38 in VN."}, "notes": ["The spectrum is that of independent particles, without local fields or spin–orbit coupling. The free electrons' damping isn't calculated, but taken as 0.1 eV. The transitions between bands are smeared by 0.1 eV, and their lifetimes, which would smooth peaks and dips, are left out.", "A reflectance is a flat surface's at normal incidence, and the colour is that of its mirror reflection in daylight. They and ε are means over polarisations. The film is free-standing and has that mean ε, and the sunlight is AM1.5G. The sphere is far smaller than the wavelength, and a value for a range is a mean over photon energy. The dip is the lowest clear local minimum from 390 to 750 nm, and its place is only rough."], "caution": "Some of these results are doubtful; see the notes after them.", "structure": {"cell": {"a": 4.383}, "sites": [["Co", "4a", 0.1043, 0.1043, 0.1043], ["Si", "4a", 0.4065, 0.4065, 0.4065]], "relaxed_in": "r²SCAN", "starting_structure": "a measured one from the Crystallography Open Database"}, "values": {"unscreened_plasma_energy_of_free_electrons_eV": null, "lowest_plasmon_eV": null, "interband_onset_eV": null, "reflectance_percent": {"450 nm": 42, "550 nm": 45, "633 nm": 42, "650 nm": 43}, "permittivity_at_633_nm": {"ε1": 10, "ε2": 13}, "dip_in_reflectance": {"wavelength_nm": 610, "reflectance_percent": 41}, "interband_ε2": {"0.5 eV": 28, "0.75 eV": 53, "1 eV": 29, "1.25 eV": 12, "1.5 eV": 12, "2 eV": 13, "3 eV": 11, "5 eV": 12}, "colour_CIELAB": {"L*": 72, "a*": -3, "b*": 1, "C*": 3}, "sunlight_absorbed_by_an_opaque_piece_percent": 54, "daylight_through_a_10_nm_film_percent": 28, "absorption_of_a_small_sphere_in_water_um2_per_um3": {"400 to 700 nm": 11, "700 to 1350 nm": 5.2}, "mean_interband_ε2_from_800_to_2500_nm": 28}, "ground_state": {"method": "r²SCAN", "program": "dft", "energy_above_hull_meV_per_atom": 0, "magnetic_order": "none"}, "notes_on_the_results": {"notes": ["In this method it is a semimetal, whose few free carriers depend on how the Fermi level is smeared. Their plasma energy comes out about 1.0 eV, which is too rough to count as a value, and the plasmon gets none either.", "Up to 8 eV, the mean ε₂ of the transitions between bands has local peaks of 54 at 0.8 eV, 17 at 2.5 eV and 17 at 6.8 eV. It is already over 1 at 0.3 eV, the lowest energy that is looked at, so no onset is given.", "Between 0.5 and 5 eV, a small sphere of it in water absorbs with its most prominent peak at 3.12 eV, where its cross-section for each volume is 18 μm² per μm³ and ε is 5.9 + 10i. By 5 eV that cross-section has risen further, to 24. The sphere's plasmon needs ε₁ near −3.5 and a small ε₂.", "The remaining notes are on the crystal's structure and ground state.", "Learned potentials relaxed some other structures of this formula and put them higher, and DFT didn't calculate them, so one may still be lower."]}, "run_times": {"this_property": ["r²SCAN single point with independent-particle optics (8 atoms, 686 k-points, 49 empty bands): 6.2 min on 4 vCPUs (Intel Xeon 6975P-C)."]}}